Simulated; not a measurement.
{"formula": "LiPd2Ge", "space_group": "Fm-3m", "property": "relaxed structure and ground state", "method": {"name": "r²SCAN0", "program": "dft", "in_general": "The crystal is relaxed with density functional theory in a plane-wave PAW code, using r²SCAN0, a hybrid of r²SCAN with a quarter of exact exchange, with spin. DFT starts from a learned potential's guess (PET-MAD or PET-OMat) where that lies near the starting structure, and from the starting structure too where the guess goes far. A few collinear magnetic orders are tried wherever a moment survives, and the relaxation keeps the starting symmetry unless such an order lowers it. All this is at 0 K, for perfectly ordered crystals, without zero-point energy, spin–orbit coupling, a Hubbard U or long-range dispersion forces. Here r²SCAN relaxes each crystal first and searches its magnetic orders. r²SCAN0 then relaxes it again on a coarser k-mesh, and its energy is corrected to the usual mesh by the change that r²SCAN shows between the two. In HSE06, where we tested it, that leaves an error of about 2 meV per atom in an insulator, and up to 20 in a metal. Where both functionals give a crystal no moments and a gap of over 0.15 eV, and r²SCAN shows that the coarser mesh displaces its structure, that is corrected in the same way."}, "notes": ["r²SCAN0 began from r²SCAN's result, and ran on a coarser k-mesh. Its energy is corrected to the usual mesh by the change that r²SCAN shows between the two, which in a metal leaves it uncertain by 5 to 20 meV per atom."], "values": {"volume_Å3_per_atom": 13.42, "density_g_per_cm3": 9.04, "formation_energy_eV_per_atom": -0.698, "band_gap_eV": 0.0, "magnetic_order": "none"}, "structure": {"cell": {"a": 5.988}, "sites": [["Li", "4a", 0, 0, 0], ["Pd", "8c", 0.25, 0.25, 0.25], ["Ge", "4b", 0.5, 0.5, 0.5]], "relaxed_in": "r²SCAN0", "starting_structure": "a calculated one from the Materials Project", "before_relaxation": {"space_group": "Fm-3m", "cell": {"a": 6.024}, "sites": [["Li", "4a", 0, 0, 0], ["Pd", "8c", 0.25, 0.25, 0.25], ["Ge", "4b", 0.5, 0.5, 0.5]]}}, "notes_on_the_results": {"notes": ["Relaxed LiPd₂Ge: space group Fm-3m, 4 atoms in the primitive cell, 13.42 Å³ per atom, 9.04 g/cm³", "Neighbours: Li has 8 Pd at 2.59 Å and 6 Ge at 2.99 Å. Pd has 4 Ge at 2.59 Å, 4 Li at 2.59 Å and 6 Pd at 2.99 Å. Ge has 8 Pd at 2.59 Å and 6 Li at 2.99 Å.", "Formation energy: −0.698 eV per atom, from bcc Li (space group Im-3m), fcc Pd (space group Fm-3m, ferromagnetic in the lowest state that our search found in r²SCAN0, unlike the real metal) and Ge (space group Fd-3m).", "Magnetism: no moments. No lower state with moments came from a search in r²SCAN, or from a start with high spins in r²SCAN0.", "r²SCAN had relaxed the crystal to 13.67 Å³ per atom.", "Band gap (r²SCAN0): none, so it is a metal."]}, "run_times": {"this_calculation": ["r²SCAN single point, 6 runs (4 atoms): from 3 s (432 k-points) to 7 s (8×8×8 k-mesh, spin-polarised, light settings) on 4 vCPUs (AMD EPYC), summing to 29 s.", "r²SCAN relaxation, 2 runs (4 atoms, 5 steps): 6 s (9×9×9 k-mesh) and 11 s (16×16×16 k-mesh) on 4 vCPUs (AMD EPYC).", "r²SCAN0 single point, 3 runs (4 atoms, 432 k-points): from 25 s to 80 s (spin-polarised) on 16 vCPUs (AMD EPYC), summing to 2.8 min.", "r²SCAN0 relaxation (4 atoms, 432 k-points, 4 steps): 83 s on 16 vCPUs (Intel Xeon).", "Together these used 69 vCPU-minutes."]}}